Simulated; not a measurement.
{"formula": "SrCoN", "space_group": "Pnma", "property": "magnetic ground state among collinear orders", "method": {"name": "r²SCAN", "program": "dft", "known_error": "On metals of V to Ni other than oxides and halides in our tests, it told rightly whether a magnet has a net moment or is an antiferromagnet in 82 of 96, made strong magnets' net moments 14% too large on average, and gave moments to 13 of 22 that have no magnetic order. Its competing phases and elements may have used any of our builds. Put on one zero, their energies agreed within 0.13 meV per atom in nine of ten, but about one magnetic run in fifty ended in another state."}, "notes": ["The moments are spins alone, and a site's is that within a sphere whose radius is about 0.4 of its atom's shortest bond.", "Moments that are too large can reverse the polarisation's sign, as they do in iron.", "In our tests r²SCAN made most magnetic metals' net moments too large, a few by over half. A weak moment can be several times too large, and even a large one may not be real."], "caution": "Some of these results are doubtful; see the notes after them.", "structure": {"cell": {"a": 9.004, "b": 4.584, "c": 5.309}, "sites": [["Sr", "4c", 0.1586, 0.25, 0.4839], ["Co", "4a", 0, 0, 0], ["N", "4c", 0.419, 0.25, 0.7313]], "relaxed_in": "r²SCAN", "starting_structure": "a calculated one from the Alexandria database"}, "values": {"magnetic_order": "ferromagnetic", "kind_of_order_is_decided_in_this_method": true, "net_moment_μB_per_formula_unit": 1.78, "magnetisation_T": 0.38, "site_moments_μB": {"Co": 1.53, "N": 0.2}, "spin_polarisation_at_fermi_level_percent": -55, "list_of_orders": [{"order": "parallel spins", "energy_meV_per_magnetic_atom": 0}, {"order": "spins opposed in none of the Co–Co pairs at 2.29 Å, half at 5.23 Å and none at 5.31 Å", "energy_meV_per_magnetic_atom": 4.6}, {"order": "spins opposed in none of the Co–Co pairs at 2.29 Å, half at 5.23 Å and all at 5.31 Å", "energy_meV_per_magnetic_atom": 8.3}, {"order": "spins opposed in none of the Co–Co pairs at 2.29 Å, all at 5.23 Å and none at 5.31 Å", "energy_meV_per_magnetic_atom": 9.8}, {"order": "spins opposed in all of the Co–Co pairs at 2.29 Å, half at 5.23 Å and all at 5.31 Å", "energy_meV_per_magnetic_atom": 92}]}, "ground_state": {"method": "r²SCAN", "program": "dft", "energy_above_hull_meV_per_atom": 31}, "notes_on_the_results": {"notes": ["By their coarse meshes of k-points, the list's energies can be several meV off.", "The polarisation is averaged over about 0.1 eV, and is negative since it favours the minority spin.", "The crystal lies 31 meV per atom above another structure of this formula, one from our own calculations in space group P4/mmm.", "This is the lowest state found from 20 collinear starts. The list's distances and energies, per Co, are from rougher runs with fewer k-points, on the structure relaxed from parallel spins. With the full k-points, and relaxed only where that promised a gain, the best other state of short period (spins opposed in none of the pairs at 2.29 Å, all at 5.23 Å and none at 5.31 Å) lies 9.5 meV per Co higher. An order that turns over less often, as with two layers up and two down, or unevenly, as with one spin in four, lies closer to parallel spins, at +4.9 meV per Co with the full k-points, but isn't counted as the best other state. At least one more order whose period is longer than the shortest in its direction lies closer too, and isn't counted either. The list leaves out further states, from +92 up.", "Without a U, r²SCAN may turn an insulating nitride with moments into a metal: in our tests HSE06 opened a gap of over 0.3 eV in 12 of 40 such metals."]}}